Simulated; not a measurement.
{"formula": "Tl2AlF5", "space_group": "Cmcm", "property": "spin–orbit splittings at the band edges", "method": {"name": "r²SCAN with spin–orbit coupling", "program": "dft", "known_error": "In our tests on 11 semiconductors with no atom heavier than tellurium, r²SCAN's split-off energies were typically 5% under the measured ones (in Carrier and Wei, arXiv:cond-mat/0403409), while its gaps are usually too narrow, and its spin splittings have had only one test against measurement (Sakano et al., arXiv:1205.3005)."}, "notes": ["The bands, and so the gap, were made self-consistent with spin–orbit coupling, with no atom moved.", "The crystal has an inversion, which with time reversal keeps every level twofold, so no band's spins are split.", "Coordinates of k are in the reciprocal axes of the conventional cell.", "The remaining notes are on the crystal's structure and ground state.", "Without spin–orbit coupling, the gap in r²SCAN of a halide of Tl or Pb is typically about 10% too narrow.", "With spin–orbit coupling a gap in r²SCAN is usually too narrow, so it needn't be nearer the real one than the gap without."], "caution": "The crystal's structure or ground state is in some doubt; see the notes after the results.", "structure": {"cell": {"a": 8.831, "b": 8.831, "c": 7.456}, "sites": [["Tl", "8g", 0.2494, 0.252, 0.25], ["Al", "4a", 0, 0, 0], ["F", "4c", 0, 0.0042, 0.25], ["F", "8e", 0.203, 0, 0], ["F", "8f", 0, 0.203, 0.5048]], "relaxed_in": "r²SCAN", "starting_structure": "a measured one from the Crystallography Open Database"}, "values": {"r²SCAN_gap_without_the_coupling_eV": 4.25, "r²SCAN_gap_with_the_coupling_eV": 4.11, "valence_top_at": "Γ", "conduction_bottom_at": "zone-boundary point k = (0, 1, 0)", "valence_spin_splitting_meV": 0, "valence_spin_splitting_coefficient_α_eV_Å": 0, "conduction_spin_splitting_meV": 0, "conduction_spin_splitting_coefficient_α_eV_Å": 0}, "ground_state": {"method": "r²SCAN", "program": "dft", "energy_above_hull_meV_per_atom": 12, "magnetic_order": "none"}, "notes_on_the_results": {"notes": ["Without the coupling, neither edge is a threefold level that lies clear of the other bands, so no split-off energy is given.", "The remaining notes are on the crystal's structure and ground state.", "The crystal's relaxation moved far from the starting structure.", "Its volume ends 6% smaller and its cell's b ends 12% shorter than in the measured structure from which it began, which is beyond the usual error.", "The crystal's structure is within 0.1 Å of space group P4/mmm."]}, "run_times": {"this_property": ["r²SCAN+SOC single point with band energies (16 atoms, 32 k-points, with a search for the band edges over many further k-points): 16 s on 16 vCPUs (AMD EPYC)."]}}